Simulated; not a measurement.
{"formula": "Na2C3O2", "space_group": "C2/c", "property": "elastic stiffness", "method": {"name": "r²SCAN, from the stresses under strains of about 1% with the atoms relaxed, at 0 K", "program": "dft", "known_error": "In our tests of r²SCAN on semiconductors and insulators without moments, the bulk modulus was typically 6% from the measured one (167 crystals), and the shear modulus 4%, mostly too high (57)."}, "notes": ["The constants are the independent ones, in Voigt's notation, with x along a and y in the plane of a and b.", "The first three moduli are a polycrystal's, as Hill's means of Reuss's and Voigt's bounds, and they give the sound speeds and the Debye temperature. The hydrostatic bulk modulus is a single crystal's, in the limit of zero pressure. The minimum conductivity is Cahill's estimate of what vibrations alone would carry in the same solid fully disordered, at high temperature, and isn't the crystal's.", "An elastically stable crystal can still have unstable vibrations.", "The remaining notes are on the crystal's structure and ground state.", "The gap in r²SCAN is typically 20 to 30% too narrow, by our tests."], "structure": {"cell": {"a": 9.314, "b": 7.281, "c": 6.322, "beta": 119.44}, "sites": [["Na", "8f", 0.1858, 0.1211, 0.2333], ["C", "4e", 0, 0.495, 0.25], ["C", "4e", 0, 0.6949, 0.25], ["C", "4e", 0, 0.8647, 0.25], ["O", "8f", 0.1376, 0.4147, 0.3331]], "relaxed_in": "r²SCAN", "starting_structure": "a measured one from the Crystallography Open Database"}, "values": {"bulk_modulus_GPa": 37.5, "shear_modulus_GPa": 16.7, "young_modulus_GPa": 43.6, "poisson_ratio": 0.31, "elastically_stable": true, "elastic_constants_GPa": {"C11": 55.3, "C12": 33.3, "C13": 18.6, "C22": 108, "C23": 18.7, "C33": 58.1, "C44": 11.2, "C55": 14.9, "C66": 15.0, "C15": 8.0, "C25": 3.5, "C35": 1.4, "C46": 2.8}, "density_g_per_cm3": 2.03, "hydrostatic_bulk_modulus_GPa": 34.8, "bulk_modulus_bounds_GPa": [34.8, 40.3], "shear_modulus_bounds_GPa": [15.1, 18.3], "universal_anisotropy_index": 1.2, "bulk_over_shear_modulus": 2.25, "young_moduli_along_x_y_z_GPa": [39.0, 86.7, 51.1], "linear_compressibilities_along_x_y_z_per_TPa": [13.3, 3.36, 12.1], "longitudinal_sound_speed_km_per_s": 5.43, "transverse_sound_speed_km_per_s": 2.87, "mean_sound_speed_km_per_s": 3.21, "debye_temperature_K": 403, "minimum_lattice_thermal_conductivity_W_per_m_K": 1.1}, "ground_state": {"method": "r²SCAN", "program": "dft", "energy_above_hull_meV_per_atom": 327, "magnetic_order": "none"}, "run_times": {"this_property": ["r²SCAN relaxation in a fixed cell for the elastic constants, 9 runs (14 atoms, 100 k-points): from 5 s (5 steps) to 16 s (6 steps) on 16 vCPUs (AMD EPYC), summing to 95 s."]}}